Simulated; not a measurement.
{"formula": "Na3Np3ZrS8", "space_group": "R-3m", "property": "relaxed structure and formation energy", "method": {"name": "r²SCAN", "program": "dft", "known_error": "On compounds of Pa to Cm in our tests, with or without rVV10, it missed over 50 measured formation enthalpies by 0.07 to 0.08 eV per atom and 147 volumes by 2.2% on average."}, "notes": ["A learned potential took the relaxation's first steps, and DFT finished it. No distortion of lower symmetry was looked for, except any that an order of spins or orbitals brings, so the crystal may be unstable against one.", "The values with spin–orbit coupling rest on a further run, with no atom moved and the spins started along c. All the others leave it out. With Pa to Cm we haven't tested the coupling's effect on the formation energy against measurement, and it can differ much between functionals and between programs.", "The hull is built from a list of measured and predicted phases of these elements, in the same method. Most of those were relaxed by a learned potential and then loosely by DFT, which in a few left the potential's cell as it was.", "In our tests the cohesive energies of 22 transition metals missed by 0.4 eV per atom on average, and a compound carries its elements' errors in proportion.", "In our tests the cohesive energies of Th to Cm missed by up to 1 eV per atom.", "A label such as S1 counts that element's sites, in the structure's order.", "The formation energy is relative to bcc Na, α-Np, ω-Zr (lower in r²SCAN than its usual form) and orthorhombic S₈.", "Our list of phases has no other structure of this formula, so none was compared.", "A partly filled 5f shell has several states in r²SCAN, and a calculation can end in one that is up to 0.1 eV per atom above the lowest, with another gap and another ranking of the magnetic orders.", "The moments on neptunium are the spins alone, without the orbital moment, which opposes the spin and is usually as large or larger. The real moments on neptunium, and their order, may be quite different, or they may vanish.", "Neptunium has no stable isotope, so this crystal is radioactive.", "Its two gaps alone don't show whether spin–orbit coupling has inverted the bands.", "With spin–orbit coupling a gap in r²SCAN is usually too narrow, unless the bands are inverted, so it needn't be nearer the real one than the gap without.", "r²SCAN can choose the wrong magnetic order, or give one to a crystal that really has none."], "caution": "Some of these results are doubtful; see the notes after them.", "values": {"formation_energy_eV_per_atom": -1.915, "energy_above_hull_meV_per_atom": 13, "cohesive_energy_eV_per_atom": 4.96, "band_gap_eV": 0.3, "gap_is_direct": true, "least_direct_gap_eV": 0.3, "density_g_per_cm3": 5.03, "volume_Å3_per_atom": 24.82, "magnetic_order": "ferromagnetic", "kind_of_order_is_decided_in_this_method": false, "net_moment_μB_per_formula_unit": 12.0, "formation_energy_with_spin_orbit_eV_per_atom": -1.877, "band_gap_with_spin_orbit_eV": 0.09, "dimensions_of_bonding": 3, "is_polar": false, "nearest_neighbours_Å": {"Zr–S": 2.6, "Np–S": 2.79, "Na–S": 2.92}, "neighbours": {"Na": "6 S at 2.92 Å [NaS₆ octahedron, angles 80 to 100°]", "Np": "6 S (2 at 2.79 and 4 at 2.81 Å) [NpS₆ octahedron, angles 80 to 100°]", "Zr": "6 S at 2.60 Å [ZrS₆ octahedron]", "S1": "3 Np at 2.79 Å and 3 Na at 2.92 Å", "S2": "1 Zr at 2.60 Å, 2 Np at 2.81 Å and 2 Na at 2.92 Å"}, "lowest_mixture_of_other_formulas": [{"formula": "Na2ZrS3", "space_group": "C2/m", "share_of_atoms": 0.4, "formation_energy_eV_per_atom": -1.718, "structure_is_from": "the Materials Project"}, {"formula": "Np2S3", "space_group": "Pnma", "share_of_atoms": 0.333, "formation_energy_eV_per_atom": -2.181, "structure_is_from": "the Materials Project"}, {"formula": "NaNpS2", "space_group": "R-3m", "share_of_atoms": 0.267, "formation_energy_eV_per_atom": -1.927, "structure_is_from": "OQMD"}], "energy_above_that_mixture_meV_per_atom": 13}, "structure": {"cell": {"a": 8.058, "c": 19.859}, "sites": [["Na", "9d", 0.5, 0, 0.5], ["Np", "9e", 0.5, 0, 0], ["Zr", "3a", 0, 0, 0], ["S", "6c", 0, 0, 0.2556], ["S", "18h", 0.155, 0.845, 0.0731]], "relaxed_in": "r²SCAN", "before_relaxation": {"source": "a calculated one from the Alexandria database", "space_group": "R-3m", "cell": {"a": 7.877, "c": 20.21}, "sites": [["Na", "9d", 0.5, 0, 0.5], ["Np", "9e", 0.5, 0, 0], ["Zr", "3a", 0, 0, 0], ["S", "6c", 0, 0, 0.2574], ["S", "18h", 0.1594, 0.8406, 0.0727]]}}, "notes_on_the_results": {"notes": ["Another state ties with parallel spins, which are shown by convention.", "Through its 6 S, Na shares edges with 4 Na, 4 Np and 2 Zr, and corners with 6 Np. Through its 6 S, Np shares edges with 4 Na, 4 Np and 2 Zr, and corners with 6 Na. Through its 6 S, Zr shares edges with 6 Na and 6 Np.", "The magnetic order is undecided, since the lowest states are too close to rank with confidence.", "The gap depends on the order: in r²SCAN and on the same k-points, another state, with opposed spins and no net moment, has a gap that is 0.09 eV wider.", "The band gap is direct, at Γ. Both edges of the gap belong to the majority spin. The valence bands are as high at the zone-boundary point k = (0, 0, 1.5), to within 0.01 eV. r²SCAN puts the filled 5f levels of neptunium too high and the empty ones too low, so the real gap may be much wider than r²SCAN's. Here k is in the reciprocal axes of the conventional cell.", "A run with spin–orbit coupling can settle in several states, so it was started both afresh and from the saved density of a run without the coupling. The start from the density gives the values with the coupling, since it ended 148 meV per Np atom below the fresh start, which had no gap, or one under 0.05 eV. These starts can't rule out a still lower state. Each run that read the density was on the DFT code, and its time includes a repeat of the run that saved it."]}, "run_times": {"relaxation_and_ground_state": ["The learned potential PET-OMat, first guess at the structure, which DFT may not use (15 atoms): 9 s on 4 vCPUs (AMD EPYC).", "r²SCAN single point, 2 runs (15 atoms, spin-polarised): 31 s (4×4×4 k-mesh, light settings) and 96 s (3×3×3 k-mesh) on 4 vCPUs (AMD EPYC).", "r²SCAN single point, 10 runs (spin-polarised): from 43 s (15 atoms, 4×4×4 k-mesh, light settings) to 15 min (60 atoms, 16 k-points, light settings) on 16 vCPUs, summing to 38 min.", "r²SCAN relaxation (15 atoms, 5×5×5 k-mesh, spin-polarised, 8 steps): 4.8 min on 16 vCPUs (Intel Xeon).", "r²SCAN single point, with its SCF unconverged (60 atoms, 16 k-points, spin-polarised, light settings): 9.8 min on 16 vCPUs (Intel Xeon).", "r²SCAN single point with band energies, 2 runs (15 atoms, 128 k-points, spin-polarised): 41 s (bands at 61 k-points) and 69 s (bands at 14 k-points) on 16 vCPUs.", "r²SCAN single point with band energies (15 atoms, 3×3×3 k-mesh, bands at 10 k-points, spin-polarised): 2.9 min on 4 vCPUs (AMD EPYC).", "r²SCAN+SOC single point with band energies (15 atoms, 3×3×3 k-mesh, bands at 10 k-points): 3.6 min on 16 vCPUs (Intel Xeon).", "r²SCAN+SOC single point with band energies, 2 runs (15 atoms, 3×3×3 k-mesh): 31 min (bands at 10 k-points) and 36 min (with a search for the band edges over many further k-points) on 4 vCPUs (Intel Xeon).", "Together these used 20 vCPU-hours."]}}